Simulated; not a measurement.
{"formula": "C7H16N2O4S", "space_group": "P-1", "property": "band gap", "method": {"name": "HSE06, without phonons or spin–orbit coupling, but for the values that name the coupling", "program": "dft", "known_error": "In our tests on crystals of molecules or rare-gas atoms, HSE06's gap was 2 to 4.6 eV narrower than our G₀W₀'s and 3.8 narrower than one measured band gap, though 0.3 above one edge of absorption."}, "notes": ["HSE06's band edges were sought on its k-mesh, at points where the ground state's bands lie at or near their edges, and where its own levels pointed to a narrower gap. So a place that symmetry doesn't fix is usually taken from those bands, and is only rough.", "Coordinates of k are in the reciprocal axes of the conventional cell."], "values": {"band_gap_eV": 6.03, "gap_type": "indirect", "valence_top_at": "zone-boundary point k = (0, 0.5, 0.5)", "conduction_bottom_at": "Γ", "least_direct_gap_eV": 6.12, "least_direct_gap_at": "near k = (0.08, −0.18, 0.14)", "band_gap_with_spin_orbit_eV": 6.03}, "structure": {"cell": {"a": 5.627, "b": 8.385, "c": 10.847, "alpha": 75.58, "beta": 75.47, "gamma": 79.81}, "sites": [["C", "2i", 0.0398, 0.1166, 0.268], ["C", "2i", 0.0495, 0.1359, 0.1247], ["C", "2i", 0.0773, 0.262, 0.4354], ["C", "2i", 0.1836, 0.7047, 0.4881], ["C", "2i", 0.3346, 0.3199, 0.2115], ["C", "2i", 0.3393, 0.3358, 0.0688], ["C", "2i", 0.352, 0.1619, 0.9164], ["H", "2i", 0.0278, 0.0158, 0.1097], ["H", "2i", 0.0449, 0.629, 0.7354], ["H", "2i", 0.105, 0.7735, 0.904], ["H", "2i", 0.1403, 0.9116, 0.6725], ["H", "2i", 0.1818, 0.02, 0.3011], ["H", "2i", 0.1656, 0.1388, 0.4731], ["H", "2i", 0.1692, 0.7055, 0.3888], ["H", "2i", 0.187, 0.3539, 0.441], ["H", "2i", 0.2067, 0.4427, 0.0375], ["H", "2i", 0.2667, 0.5808, 0.5304], ["H", "2i", 0.3328, 0.0355, 0.9139], ["H", "2i", 0.3627, 0.4368, 0.2291], ["H", "2i", 0.4837, 0.8111, 0.4261], ["H", "2i", 0.4744, 0.2218, 0.2453], ["H", "2i", 0.4559, 0.8157, 0.1269], ["H", "2i", 0.4763, 0.6399, 0.9882], ["O", "2i", 0.087, 0.7085, 0.1391], ["O", "2i", 0.2526, 0.4622, 0.7764], ["O", "2i", 0.2516, 0.2221, 0.6858], ["O", "2i", 0.3267, 0.8279, 0.4883], ["N", "2i", 0.0894, 0.2743, 0.2935], ["N", "2i", 0.2881, 0.1822, 0.0481], ["S", "2i", 0.1763, 0.2952, 0.8018]], "relaxed_in": "r²SCAN+rVV10", "starting_structure": "a measured one from the Crystallography Open Database"}, "ground_state": {"method": "r²SCAN+rVV10", "program": "dft", "energy_above_hull_meV_per_atom": 174, "band_gap_eV": 4.93, "magnetic_order": "none"}, "notes_on_the_results": {"notes": ["Spin–orbit coupling doesn't change the gap in r²SCAN on this structure, and so is taken not to change HSE06's."]}, "run_times": {"this_property": ["HSE06 single point with band energies (60 atoms, 18 k-points, bands at 7 k-points): 35 s on 16 vCPUs (AMD EPYC).", "r²SCAN single point, 2 runs (60 atoms): 7 s (24 k-points) and 21 s (84 k-points) on 16 vCPUs (AMD EPYC).", "r²SCAN single point with band energies, 3 runs (60 atoms, 24 k-points): from 9 s (bands at 15 k-points) to 16 s (bands at 52 k-points) on 16 vCPUs (AMD EPYC), summing to 38 s.", "r²SCAN+SOC single point with band energies (60 atoms, 24 k-points, with a search for the band edges over many further k-points): 26 s on 16 vCPUs (AMD EPYC).", "Together these used 34 vCPU-minutes.", "Of these, the runs added for a study of the band edges with spin–orbit coupling (methods run: r²SCAN, r²SCAN+SOC) used 25 vCPU-minutes.", "A calculation may also rest on runs that weren't added for it."]}}